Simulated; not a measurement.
{"formula": "FrY2F7", "space_group": "Cmmm", "property": "refractive index and optical absorption", "method": {"name": "r²SCAN with spin–orbit coupling, by independent particles, with the shift that would give HSE06's gap without the coupling, and without excitons, local fields or phonons", "program": "dft", "known_error": "In our tests it missed 15 measured gaps of compounds of Tl, Pb or Bi by 0.4 eV on average, mostly too low, and eight refractive indices were 4% too high."}, "notes": ["Each transition is smeared by 0.1 eV, which limits how well an onset is placed.", "The onsets rest on HSE06's gap, which is too narrow in such halides, and leave out excitons, which lower a real edge and so take back part of that error. In our tests on five, that gap lay from 1.5 eV under the measured edge of absorption to 0.3 above it.", "The remaining notes are on the crystal's structure and ground state.", "Nearly all the compounds of Fr from which the hull is built are copies of like elements' compounds, so a missing competing phase is likelier than usual.", "The gap of a halide in r²SCAN is typically 25 to 35% too narrow, by our tests.", "With spin–orbit coupling a gap in r²SCAN is usually too narrow, so it needn't be nearer the real one than the gap without."], "values": {"refractive_index_at_long_wavelengths": 1.5, "electronic_permittivity": 2.25, "refractive_index_at_589_nm": 1.51, "refractive_index_at_589_nm_by_polarisation": {"along a": 1.51, "along b": 1.51, "along c": 1.5}, "birefringence_at_long_wavelengths": 0.013, "birefringence_at_589_nm": 0.013, "abbe_number": 88, "onset_of_direct_absorption_at_1_per_μm_eV": 8.63, "onset_above_band_gap_eV": 0.35, "onset_of_direct_absorption_at_10_per_μm_eV": 9.93, "direct_absorption_at_589_nm_per_μm": 0, "efficiency_of_an_ideal_solar_cell_0.5_μm_thick_by_direct_absorption_percent": 0.0}, "structure": {"cell": {"a": 6.999, "b": 11.664, "c": 4.405}, "sites": [["Fr", "2a", 0, 0, 0], ["Y", "4j", 0, 0.3093, 0.5], ["F", "2c", 0.5, 0, 0.5], ["F", "4i", 0, 0.3018, 0], ["F", "8q", 0.1887, 0.1505, 0.5]], "relaxed_in": "r²SCAN", "starting_structure": "a guess, made by putting other elements into another crystal's structure, with its cell estimated from like compounds, by learned potentials and a fit to DFT's volumes"}, "ground_state": {"method": "r²SCAN", "program": "dft", "energy_above_hull_meV_per_atom": 0, "magnetic_order": "none"}, "notes_on_the_results": {"notes": ["Every transition is moved up by 1.27 eV, which without the coupling would make the least direct gap 8.70 eV, as in HSE06. The coupling narrows r²SCAN's least direct gap by 0.15 eV, to 7.28 eV, which the shift makes 8.55 eV. It narrows r²SCAN's band gap by 0.21 eV, and the same change turns the 8.49 eV in HSE06 into 8.28 eV.", "Some polarisation reaches 1 per μm at 8.57 eV, and at 8.72 eV all of them do, a spread of 0.15 eV. By axis, it is first reached at 8.66 eV along a, 8.57 eV along b and 8.72 eV along c.", "Up to 16 eV, the mean ε₂, smoothed by 0.1 eV, has a peak of 3.7 at 12.8 eV.", "Without the coupling, by the same functional and shift, absorption would reach 1 per μm at 8.81 eV, which is 0.32 eV above its band gap of 8.49 eV; the spread between polarisations would be 0.48 eV; the index at 589 nm would be 1.51; the Abbe number would be 90.8; a film's efficiency would be 0.0%.", "HSE06's own gap with the coupling is 8.12 eV, where this spectrum takes 8.28."]}, "run_times": {"this_property": ["r²SCAN single point (10 atoms, 48 k-points): 18 s on 4 vCPUs (Intel Xeon).", "HSE06 single point with band energies (10 atoms, 45 k-points, bands at 5 k-points): 12 s on 16 vCPUs (Intel Xeon).", "r²SCAN+SOC single point with band energies (10 atoms, 48 k-points, with a search for the band edges over many further k-points): 2.2 min on 16 vCPUs (Intel Xeon).", "r²SCAN+SOC single point with independent-particle optics (10 atoms, 90 k-points, 5,760-point k-mesh for the optics, 104 empty bands): 27 min on 32 vCPUs (Intel Xeon).", "r²SCAN single point with independent-particle optics (10 atoms, 90 k-points, 5,760-point k-mesh for the optics, 52 empty bands): 94 s on 16 vCPUs (AMD EPYC).", "r²SCAN single point with independent-particle optics (10 atoms, 96 k-points, 52 empty bands, k·p interpolation between the k-points): 6.2 min on 4 vCPUs (Intel Xeon).", "Together these used 16 vCPU-hours."]}}